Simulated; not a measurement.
{"reaction": "W(NEtMe)5 → W(NEtMe)4 + NEtMe", "what": "Loss of NEtMe from pentakis(ethylmethylamido)tungsten as a radical, in the gas", "ligands": {"NEtMe": "ethylmethylamido"}, "about": "Each species is calculated as one uncharged molecule in vacuum, in its lowest form found, whatever its form in a real solid, liquid or vapour. Molecules are chosen to fill series, and some have never been made.", "series": ["Loss of NEtMe from M(NEtMe)5 as a radical, in the gas", "Loss of X from WX5 as a radical, in the gas"], "method": {"program": "The DFT code, in Gaussian basis sets, with all electrons and scalar relativity (X2C).", "structures": "Shapes, conformers and spins were searched with the learned potential OrbMol-v2. The lowest few of each spin were then relaxed in PBE0-D3(BJ), which also gave the harmonic vibrations. That used x2c-TZVPPall on C and H, and the energies' basis on other atoms.", "energies": "Single points on those structures, each with a search for lower electronic states, in x2c-TZVPPall (quadruple zeta from K on) with added diffuse functions, and with no counterpoise correction. Open shells are unrestricted, and so is a singlet where that lowers it. Each species has the spin that is lowest in ωB97M-V, which is the main method. ωB97M(2) is a double hybrid. Its second-order term can fail badly for a partly filled d shell, above all in the first row.", "thermal_terms": "An ideal gas at 1 bar, of rigid rotors with PBE0-D3(BJ)'s unscaled harmonic vibrations. The entropy of modes under about 100 cm⁻¹ is damped by Grimme's formula. Only one conformer counts, so entropies and free energies of floppy molecules are rough. All the methods share these terms, and the spin–orbit shift.", "charges_and_bond_orders": "Intrinsic charges and spin populations come from the DFT code's own form of intrinsic atomic orbitals, and bond orders are Wiberg–Mayer indices in similar orbitals.", "spin_orbit_coupling": "Its shift is that of self-consistent two-component PBE0, in a triple-zeta basis with spin–orbit core potentials on heavy atoms. A light degenerate radical has its first-order lowering instead, and a free F, Cl or Br atom has its hydride's shift plus that lowering (an atom's from the DFT code's built-in PBE atom)."}, "check_against_measurements": "This reaction counts as unchecked, as the check had too few cases like it. On 30 measured transition metals' bond enthalpies (nearly all to F, Cl or methyl, and none of them to Zr or Hf), ωB97M-V is off by a mean of 18 kJ/mol (4.8%), and passes the marks that were set beforehand.", "check_of_the_search": "Of 139 random reactions that were searched again, with 2.5 times the effort and other random starts, 0 of 263 species and 2 of 32 saddles came out over 4 kJ/mol lower. The largest fall in a barrier was 41 kJ/mol (13%). The reaction enthalpies moved by a mean of 0.1 kJ/mol (0.04%). That leaves out 1 whose repeat hadn't ended.", "products_less_reactants": {"enthalpy_at_298_K_kJ_per_mol": {"ωB97M-V": 185.3, "PBE0-D3(BJ)": 177.4, "r²SCAN-D4": 185.1, "ωB97M(2)": 194.1}, "agreement": "The 4 values agree on its sign. They span 17 kJ/mol, or 9% of ωB97M-V's.", "its_parts_kJ_per_mol": {"ωB97M-V electronic energy": 200.4, "spin–orbit shift": -0.5, "PBE0-D3(BJ) zero-point energy": -19.5, "heating to 298 K": 4.9}, "PBE0-D3(BJ)_entropy_at_298_K_J_per_mol_K": 230, "ωB97M-V_Gibbs_energy_at_1_bar_kJ_per_mol": {"298 K": 117, "500 K": 73, "700 K": 31}, "D3(BJ)_dispersion's_part_of_PBE0's_value_kJ_per_mol": 48.3}, "the_broken_bond_in_PBE0-D3(BJ)": {"ligand": "NEtMe", "distances_Å": {"W–N": 2.115}, "bond_order": 0.69, "relaxed_force_constant_N_per_m": 182, "ligand's_intrinsic_charge_e": -0.44, "ligand's_Bader_charge_e": -0.57, "electronic_energy_to_part_the_unrelaxed_fragments_kJ_per_mol": 308, "their_relaxation_afterwards_kJ_per_mol": {"the rest": -106, "the ligand": -10}}, "ceilings_on_the_rate": {"method": "A rough ceiling, as no path was searched: the equilibrium constant, times the rate at which the two products would rejoin if every collision of hard spheres 5 Å across did so, and at most kT/h. A barrier to rejoining, a change of spin or the need to line up makes the real rate lower, perhaps by powers of ten. It's the forward rate alone, in the high-pressure limit, so a small molecule at a reactor's pressure can be far slower, and a surface far faster. The rates aren't checked against measurements, and an error of 10 kJ/mol changes one 8-fold at 300 °C. The methods share their entropies, whose error can be tenfold too, and isn't in the spread.", "200 °C": {"log10_of_the_rate_per_s": {"ωB97M-V": 1.0, "PBE0-D3(BJ)": 1.9, "r²SCAN-D4": 1.1, "ωB97M(2)": 0.1}, "spread_across_methods_in_powers_of_ten": 1.8, "in_ωB97M-V": {"set_by": "the products' parting", "ΔH_kJ_per_mol": 184, "log10_of_the_prefactor_of_exp(−ΔH/RT)_per_s": 21.4}}, "300 °C": {"log10_of_the_rate_per_s": {"ωB97M-V": 4.5, "PBE0-D3(BJ)": 5.2, "r²SCAN-D4": 4.5, "ωB97M(2)": 3.7}, "spread_across_methods_in_powers_of_ten": 1.5, "in_ωB97M-V": {"set_by": "the products' parting", "ΔH_kJ_per_mol": 183, "log10_of_the_prefactor_of_exp(−ΔH/RT)_per_s": 21.1}}, "400 °C": {"log10_of_the_rate_per_s": {"ωB97M-V": 6.8, "PBE0-D3(BJ)": 7.4, "r²SCAN-D4": 6.8, "ωB97M(2)": 6.1}, "spread_across_methods_in_powers_of_ten": 1.3, "in_ωB97M-V": {"set_by": "the products' parting", "ΔH_kJ_per_mol": 182, "log10_of_the_prefactor_of_exp(−ΔH/RT)_per_s": 20.9}}}, "species": [{"species": "W(NEtMe)5", "name": "pentakis(ethylmethylamido)tungsten", "formula": "C15H40N5W", "spin": "doublet", "⟨S²⟩_in_ωB97M-V": 0.756, "starts_relaxed": {"by the learned potential": 60, "by DFT, until clearly higher": 3}, "in_PBE0-D3(BJ)": {"bonds_to_the_centre": [{"ligand": "NEtMe", "count": 1, "distances_Å": {"W–N": 1.978}, "bond_order": 0.93, "relaxed_force_constant_N_per_m": 317, "ligand's_intrinsic_charge_e": -0.29}, {"ligand": "NEtMe", "count": 2, "distances_Å": {"W–N": 1.948}, "bond_order": 1.05, "relaxed_force_constant_N_per_m": 347, "ligand's_intrinsic_charge_e": -0.21}, {"ligand": "NEtMe", "count": 1, "distances_Å": {"W–N": 2.115}, "bond_order": 0.69, "relaxed_force_constant_N_per_m": 182, "ligand's_intrinsic_charge_e": -0.44}, {"ligand": "NEtMe", "count": 1, "distances_Å": {"W–N": 2.003}, "bond_order": 0.89, "relaxed_force_constant_N_per_m": 286, "ligand's_intrinsic_charge_e": -0.3}], "angles_degrees": {"N–W–N": [86, 87, 90, 93, 97, 115, 116, 129, 175]}, "centre's_charge_e": {"intrinsic": 1.47, "Bader": 2.44}, "centre's_intrinsic_spin_population": 0.83, "dipole_moment_D": 1.6, "highest_filled_level_eV": -3.79, "orbital_gap_eV": 2.9, "zero_point_energy_kJ_per_mol": 1453.3, "entropy_at_298_K_J_per_mol_K": 794, "strongest_harmonic_infrared_bands_[cm⁻¹,km/mol]": [[1017, 354], [2891, 161], [2945, 165], [2978, 286], [2989, 341]], "atoms_Å": "W 0.000 0.000 0.000; C 0.771 -0.675 3.780; C -0.479 -0.594 2.914; N -0.406 0.432 1.887; C -0.482 1.757 2.460; H 0.958 0.254 4.320; H 1.647 -0.887 3.163; H 0.670 -1.473 4.518; H -0.637 -1.562 2.439; H -1.352 -0.411 3.559; H -1.382 1.842 3.084; H 0.378 2.000 3.095; H -0.543 2.511 1.682; C 3.059 -1.378 -2.259; C 2.839 -0.607 -0.966; N 1.636 -1.024 -0.260; C 1.826 -2.312 0.385; H 3.182 -2.449 -2.091; H 2.216 -1.236 -2.937; H 3.962 -1.019 -2.759; H 3.713 -0.732 -0.311; H 2.745 0.453 -1.189; H 2.069 -3.101 -0.334; H 0.931 -2.614 0.924; H 2.655 -2.256 1.102; C -0.362 0.200 -4.001; C -0.106 1.112 -2.812; N -0.826 0.722 -1.620; C -2.238 1.007 -1.661; H -0.062 -0.824 -3.772; H 0.209 0.540 -4.868; H -1.416 0.187 -4.286; H 0.959 1.116 -2.576; H -0.368 2.145 -3.082; H -2.713 0.764 -0.708; H -2.419 2.072 -1.858; H -2.758 0.429 -2.435; C 1.791 3.765 -1.357; C 0.800 3.052 -0.441; N 1.205 1.737 -0.013; C 2.350 1.823 0.859; H 1.395 4.736 -1.665; H 2.744 3.944 -0.857; H 1.988 3.176 -2.255; H -0.164 2.978 -0.949; H 0.633 3.711 0.433; H 2.536 0.869 1.355; H 2.200 2.577 1.649; H 3.279 2.103 0.341; C -2.136 -2.705 -1.984; C -1.141 -2.688 -0.831; N -1.265 -1.552 0.066; C -2.522 -1.588 0.779; H -1.935 -3.556 -2.638; H -2.049 -1.794 -2.576; H -3.167 -2.794 -1.639; H -0.133 -2.687 -1.249; H -1.248 -3.622 -0.256; H -2.640 -2.529 1.337; H -2.585 -0.760 1.482; H -3.383 -1.512 0.103"}}, {"species": "W(NEtMe)4", "name": "tetrakis(ethylmethylamido)tungsten", "formula": "C12H32N4W", "spin": "singlet", "spins_tried": ["singlet", "triplet"], "starts_relaxed": {"by the learned potential": 110, "by DFT, until clearly higher": 4}, "in_PBE0-D3(BJ)": {"bonds_to_the_centre": [{"ligand": "NEtMe", "count": 4, "distances_Å": {"W–N": 1.937}, "bond_order": 1.02, "relaxed_force_constant_N_per_m": 373, "ligand's_intrinsic_charge_e": -0.28}], "angles_degrees": {"N–W–N": [103, 107, 118, 119]}, "centre's_charge_e": {"intrinsic": 1.11, "Bader": 2.04}, "dipole_moment_D": 0.1, "highest_filled_level_eV": -3.45, "orbital_gap_eV": 3.19, "zero_point_energy_kJ_per_mol": 1156.1, "entropy_at_298_K_J_per_mol_K": 710, "strongest_harmonic_infrared_bands_[cm⁻¹,km/mol]": [[1003, 218], [2970, 176], [2982, 294], [2988, 237], [3122, 223]], "atoms_Å": "W 0.000 0.000 0.000; C 3.328 -0.414 2.320; C 2.237 -1.214 1.625; N 1.795 -0.623 0.377; C 2.746 -0.810 -0.705; H 2.978 0.600 2.530; H 4.228 -0.340 1.707; H 3.609 -0.883 3.266; H 1.371 -1.287 2.289; H 2.593 -2.241 1.451; H 2.988 -1.871 -0.855; H 2.335 -0.420 -1.638; H 3.687 -0.278 -0.519; C -0.591 2.882 2.529; C -0.559 1.364 2.641; N -1.069 0.661 1.479; C -2.510 0.789 1.337; H -0.167 3.341 3.425; H -1.608 3.261 2.415; H -0.008 3.212 1.667; H 0.471 1.037 2.802; H -1.132 1.052 3.528; H -2.853 0.209 0.478; H -3.022 0.402 2.228; H -2.839 1.825 1.192; C -2.466 -1.880 -2.603; C -1.082 -2.000 -1.985; N -1.021 -1.529 -0.615; C -1.565 -2.484 0.335; H -2.790 -0.837 -2.602; H -2.462 -2.237 -3.635; H -3.205 -2.465 -2.053; H -0.376 -1.411 -2.578; H -0.746 -3.047 -2.038; H -1.059 -3.457 0.268; H -1.447 -2.110 1.354; H -2.636 -2.656 0.174; C -0.074 1.741 -3.654; C -0.625 1.911 -2.247; N 0.296 1.485 -1.211; C 1.353 2.451 -0.967; H 0.166 0.692 -3.841; H -0.806 2.063 -4.398; H 0.833 2.329 -3.806; H -1.540 1.321 -2.150; H -0.908 2.963 -2.088; H 2.008 2.567 -1.839; H 1.978 2.123 -0.134; H 0.950 3.444 -0.723"}}, {"species": "NEtMe", "name": "ethylmethylaminyl radical", "formula": "C3H8N", "smiles": "CC[N]C", "spin": "doublet", "⟨S²⟩_in_ωB97M-V": 0.754}], "run_times": ["search over shapes, conformers and spins, with the learned potential OrbMol-v2, 3 runs (12 to 61 atoms): 22 to 2,297 s each on 4 vCPUs (AMD EPYC, Intel Xeon).", "PBE0-D3(BJ) relaxations and vibrations, in the DFT code, 2 runs (49 to 61 atoms): 2,137 to 6,732 s each on 32 vCPUs (AMD EPYC).", "single points in four functionals, with PBE0's charges and bond orders, in the DFT code, 2 runs (49 to 61 atoms): 1,130 to 1,393 s each on 32 vCPUs (AMD EPYC).", "PBE0-D3(BJ) relaxations and vibrations, in the DFT code (12 atoms): 32 s on 4 vCPUs (AMD EPYC).", "single points in four functionals, with PBE0's charges and bond orders, in the DFT code (12 atoms): 47 s on 4 vCPUs (AMD EPYC).", "PBE0 single points without and with spin–orbit coupling, in the DFT code (61 atoms): 585 s on 32 vCPUs (AMD EPYC).", "PBE0 single points without and with spin–orbit coupling, in the DFT code (49 atoms): 124 s on 16 vCPUs (AMD EPYC).", "PBE0 single points without and with spin–orbit coupling, in the DFT code (12 atoms): 33 s on 4 vCPUs (AMD EPYC).", "PBE0-D3(BJ) single points of the two unrelaxed fragments, in the DFT code (49 atoms): 327 s on 16 vCPUs (Intel Xeon)."]}